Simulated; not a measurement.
{"formula": "CaMg2", "space_group": "P6_3/mmc", "property": "relaxed structure and ground state", "method": {"name": "r²SCAN", "program": "dft", "in_general": "The crystal is relaxed with density functional theory in a plane-wave PAW code, using r²SCAN, a meta-GGA functional, with spin. DFT starts from a learned potential's guess (PET-MAD or PET-OMat) where that lies near the starting structure, and from the starting structure too where the guess goes far. A few collinear magnetic orders are tried wherever a moment survives, and the relaxation keeps the starting symmetry unless such an order lowers it. All this is at 0 K, for perfectly ordered crystals, without zero-point energy, spin–orbit coupling, a Hubbard U or long-range dispersion forces."}, "structure": {"cell": {"a": 6.232, "c": 10.083}, "sites": [["Ca", "4f", "1/3", "2/3", 0.0619], ["Mg", "2a", 0, 0, 0], ["Mg", "6h", 0.8315, 0.663, 0.25]], "relaxed_in": "r²SCAN", "starting_structure": "a measured one from the Crystallography Open Database", "before_relaxation": {"space_group": "P6_3/mmc", "cell": {"a": 6.261, "c": 10.157}, "sites": [["Ca", "4f", "1/3", "2/3", 0.0619], ["Mg", "2a", 0, 0, 0], ["Mg", "6h", 0.8313, 0.6626, 0.25]]}}, "values": {"volume_Å3_per_atom": 28.26, "density_g_per_cm3": 1.74, "formation_energy_eV_per_atom": -0.132, "cohesive_energy_eV_per_atom": 1.97, "band_gap_eV": 0.0, "magnetic_order": "none"}, "measured": ["Measured at an unlisted temperature: a = 6.261 Å and c = 10.157 Å (Amerioun et al., Inorganic Chemistry, 2003; COD 4313238). The relaxed volume is 1.6% smaller. In the measured cell, the relaxed fractional coordinates put every atom within 0.01 Å of its measured place."], "notes_on_the_results": {"notes": ["Relaxed CaMg₂: space group P6_3/mmc, 12 atoms in the primitive cell, 28.26 Å³ per atom, 1.74 g/cm³", "Neighbours: Ca has 12 Mg (3 at 3.61 and 9 at 3.65 Å) and 4 Ca (1 at 3.79 and 3 at 3.81 Å). Mg1 has 6 Mg at 3.11 Å and 6 Ca at 3.65 Å [icosahedron]. Mg2 has 6 Mg (2 at 3.08, 2 at 3.11 and 2 at 3.15 Å) and 6 Ca (2 at 3.61 and 4 at 3.65 Å) [icosahedron].", "Formation energy: −0.132 eV per atom, from fcc Ca (space group Fm-3m) and hcp Mg (space group P6_3/mmc).", "Cohesive energy: 1.97 eV per atom, from free atoms. The elements' own are Ca 2.08, Mg 1.71.", "Magnetism: no moments. No lower state came from starting with parallel or opposed spins.", "Band gap (r²SCAN): none, so it is a metal. The density of states at the Fermi level, averaged over about 0.1 eV, is 0.57 per eV per atom."]}, "run_times": {"this_calculation": ["r²SCAN single point, 8 runs (12 atoms): from 9 s (320 k-points) to 22 s (144 k-points, spin-polarised, light settings) on 4 vCPUs (AMD EPYC), summing to 1.9 min.", "r²SCAN single point, 2 runs (24 atoms, 72 k-points, spin-polarised, light settings): 10 to 17 s each on 16 vCPUs (AMD EPYC).", "r²SCAN relaxation, 2 runs (12 atoms): 6 s (320 k-points, 4 steps) and 13 s (144 k-points, 6 steps) on 16 vCPUs (AMD EPYC).", "r²SCAN single point with band energies (12 atoms, 196 k-points, bands at 88 k-points): 13 s on 16 vCPUs (AMD EPYC).", "Together these used 23 vCPU-minutes."]}}